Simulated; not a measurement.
{"what": "the Al 2p, N 1s and O 1s XPS lines at a defect", "defect": "Al in place of Ta", "place": "in the electrode's outer plane at interface 1", "stack": "amorphous Al₂O₃ between TaN(001) electrodes with 4.8 more O per nm²", "series": ["XPS lines: The electrode's outermost Ta site at interface 1, in a stack of amorphous Al₂O₃ between TaN(001) electrodes with 4.8 more O per nm², by what takes it"], "model": "The clean cell has 327 atoms and an area of 126 Å², with sides of 11.2 and 11.2 Å. It repeats the electrode and the oxide with no vacuum, so it's a shorted capacitor with two interfaces, whose outer planes of metal are 19.5 Å apart. The electrode is 5 atomic planes of stoichiometric rock-salt TaN(001). It has r²SCAN's lattice. The oxide has 6 O atoms beyond its formula for each interface. So thin a glass lies partly in layers along the electrodes. In r²SCAN this glass's bands lie about 0.4 eV higher in its middle than near its faces, which a charged defect feels. The learned potential PET-MAD melted the oxide and cooled it over 19 ps to its bulk's density, with springs that kept the electrode whole and the layers from mixing. r²SCAN took the lowest of 3 such stacks, tried 28 local disturbances on it (none of the last round lowered it by over 0.06 eV), and relaxed its atoms and period. It is one model, and a real interface has many structures. A barrier comes from a straight line through the oxide's inner potentials, extended towards the metal, though in a glass they can bend. ", "method": "XPS binding energies by ΔSCF in VASP 6.6.1, with plane waves to 420 eV and PAW potentials, in the meta-GGA r²SCAN, the meta-GGA LAK and the GGA PBEsol, each self-consistent. A binding energy is the total energy with one core electron taken from one atom, less the ground state's, with the atoms held. The valence electrons relax about the hole. The hole is spherical and has no spin, and the other core electrons are frozen, so there are no multiplets, spin–orbit splittings, satellites or widths. The structures were relaxed beforehand in our DFT code's r²SCAN. The runs have the one k-point (¼, ¼, 0), 0.2 eV of Gaussian smearing and no spin. The electron goes to the Fermi level, so the cell stays neutral. The hole's periodic images are removed by this study's own model of a Gaussian charge between grounded plates, with the oxide's calculated optical permittivity. The metal's electrons screen the hole, partly on its own atom, whose gain is counted in the bands within about 1 eV of the Fermi level. Holes are made only in the metal and within about 5.5 Å of it, since in so small a cell a further one and its images can pull the oxide's conduction band down to the Fermi level. The defect has the lowest form that a search found near its site, from starts that were built by rule or proposed by learned potentials. It's named as it was built, and its bonds show what it became. Only a few of the added and near atoms have a hole. Most near ones were picked for a bond to an added atom or for the largest change of their potential in our DFT code, so they aren't typical. The Fermi level sets its charge. Its own images are removed by that model too, with the static permittivity and a charge that is fitted to the far atoms' levels. The PAW files are Al_GW, N, O and Ta_sv_GW. Where mixing didn't settle, a run went on by direct minimisation, and any error from FEXCP is that first try's.", "known_errors": "Against measurements, this study's HSE06 values (r²SCAN's at metals) were off on average by 0.32 eV (28.4%) in 55 shifts of atoms at interfaces or defects (with the right sign in 50 of the 51 of 0.3 eV or more), 0.33 eV (12.1%) in 16 shifts between layers (with the right sign in 16 of the 16 of 0.3 eV or more) and 0.42 eV (42% of a typical shift of 1 eV) in 38 lines counted from another element's or from a metal's Fermi level. Our marks are 25% with nine right signs in ten for each of the first two groups, and 0.5 eV for the third. By those, the first misses. Without GeO₂'s values, whose miss led us to change Ge's PAW file, the first group was 0.29 eV (26.6%) off, and the first misses. 49 more measured values have no calculated one. A measured peak's assignment to a bonding is itself often inferred, and some were measured on another shell, as Ga's and Ge's 3d. Of the shifts in the first two groups, O's 12 were 0.50 eV (32.1%) off. As a test of the frozen core, HSE06's shifts between gas molecules were set against all-electron ΔSCF in PySCF: Al 2p was, on average over 2 shifts, 0.15 eV (12%) off; N 1s was, on average over 5 shifts, 0.07 eV (2%) off; O 1s was, on average over 15 shifts, 0.02 eV (1%) off. The oxide's binding energies include this model's interface dipole, and are probably too high: against 18 measurements, such stacks' barriers for electrons in our DFT code's HSE06 were 0.8 eV off on average (25%) with oxidised interfaces and 1.3 eV (42%) with stoichiometric ones, mostly too low. In r²SCAN, in two stacks on Ru, a 4 × 4 mesh of k-points lowered the metal's line by 0.12 to 0.13 eV, which can be most of a metal atom's shift, and six of the oxide's by up to 0.06 eV (6% of a shift of 1 eV). In four stacks, twice the area moved eight of the oxide's lines by −0.07 to +0.12 eV. It raised most those whose hole draws part of an electron into the oxide, as happens where the barrier is low. ", "notes": ["In r²SCAN this glass's bands lie about 0.4 eV higher in its middle than near its faces, which a charged defect feels. "], "conventions": "A shift is positive where the binding energy is higher, and counts from a layer's mean line in the clean stack: Al 2p and O 1s from that of the amorphous Al₂O₃ and N 1s from that of the electrode. A mean line is that of the layer's regular inner atoms, with their mean initial state and the mean screening of up to three of them. In the oxide they are those 3 to 5.5 Å from the metal, which screens them more than it would a thick film, and so unevenly that this zero is uncertain by a few tenths of an eV. A shift's initial-state part is that of the core's Kohn–Sham level in the ground state, and its final-state part is the rest, which comes from how the hole is screened. Each binding energy is calculated as a difference from the same line in a gas, and put on an absolute scale by the measured Al 2p at 79.33 eV in Al(C₅H₇O₂)₃ (as given in Schaaf, Lawrence Berkeley Laboratory preprint LBL-4176, 1975, on an old scale that is probably about 0.2 eV low), N 1s at 405.56 eV in NH₃ (as given in Huang, J. Chem. Theory Comput., 20, 7990, 2024) and O 1s at 539.9 eV in H₂O (as given in Huang, J. Chem. Theory Comput., 20, 7990, 2024). A shift uses no measured value. Bader charges are our DFT code's, in r²SCAN, without the hole. Atoms keep their numbers in the clean stack. A depth counts from the plane that divides two layers, which an interface's own atoms can lie on either side of. Added atoms follow the last. A change is an atom's binding energy with the defect, less its own in the clean stack. Places in Å count from the defect's centre, with z across the layers.", "mean_lines_of_the_clean_stack": [{"line": "N 1s", "layer": "electrode", "inner_atoms": 13, "of_which_a_hole_counts_in_the_mean": 1, "shift_eV": "the zero", "N 1s binding energy from the Fermi level, eV": {"r²SCAN": 398.15, "LAK": 398.1, "PBEsol": 398.43}, "standard_deviation_of_their_initial_state_shifts_in_PBEsol_eV": 0.1}, {"line": "Al 2p", "layer": "amorphous Al₂O₃", "inner_atoms": 25, "of_which_a_hole_counts_in_the_mean": 3, "shift_eV": "the zero", "Al 2p binding energy from the Fermi level, eV": {"r²SCAN": 75.4, "LAK": 75.5, "PBEsol": 75.38}, "standard_deviation_of_their_initial_state_shifts_in_PBEsol_eV": 0.35, "part of the line that is screening by the other layers, in the continuum model, eV": -0.56}, {"line": "O 1s", "layer": "amorphous Al₂O₃", "inner_atoms": 34, "of_which_a_hole_counts_in_the_mean": 3, "shift_eV": "the zero", "O 1s binding energy from the Fermi level, eV": {"r²SCAN": 532.05, "LAK": 532.11, "PBEsol": 532.1}, "standard_deviation_of_their_initial_state_shifts_in_PBEsol_eV": 0.5, "part of the line that is screening by the other layers, in the continuum model, eV": -0.49}], "the_same_atoms_in_the_clean_stack": [{"atom": "N103", "place": "2.2 Å into the electrode from the electrode's outer plane at interface 1", "bonds_angstrom": {"Ta130": 2.14, "Ta78": 2.152, "Ta97": 2.166, "Ta93": 2.185, "Ta81": 2.211, "Ta104": 2.288}, "bader_charge": -1.83, "N 1s shift, eV": {"r²SCAN": 0.1, "LAK": 0.12, "PBEsol": 0.08}, "parts_of_PBEsol's_shift_eV": {"initial_state": 0.06, "final_state": 0.02}, "N 1s binding energy from the Fermi level, eV": {"r²SCAN": 398.25, "LAK": 398.22, "PBEsol": 398.51}}, {"atom": "O235", "place": "2.0 Å into the amorphous Al₂O₃ from the electrode's outer plane at interface 1", "bonds_angstrom": {"Al253": 1.777, "Al310": 1.792, "Ta130": 2.12}, "bond_angles_degrees": [114, 120, 126], "bader_charge": -1.62, "O 1s shift, eV": {"r²SCAN": -0.29, "LAK": -0.28, "PBEsol": -0.28}, "parts_of_PBEsol's_shift_eV": {"initial_state": 0.33, "final_state": -0.61}, "O 1s binding energy from the Fermi level, eV": {"r²SCAN": 531.75, "LAK": 531.83, "PBEsol": 531.82}, "its_gain_of_electrons_with_the_hole_in_r²SCAN": 0.0}], "with_the_defect": [{"place": "0.3 Å outside the electrode's outer plane at interface 1", "new_bonds_angstrom": {"N103–Al328": 1.83, "N115–Al328": 2.01, "N127–Al328": 1.91, "O235–Al328": 1.76}, "broken_bonds_angstrom": {"Ta78–N103": 2.9}, "atoms_with_a_hole": [{"atom": "Al328", "which": "added", "place": "0.3 Å outside the electrode's outer plane at interface 1", "bonds_angstrom": {"O235": 1.762, "N103": 1.829, "N127": 1.914, "N115": 2.005}, "bader_charge": 2.52, "Al 2p shift, eV": {"r²SCAN": -1.03, "LAK": -1.03, "PBEsol": -1.04}, "parts_of_PBEsol's_shift_eV": {"initial_state": -0.13, "final_state": -0.91}, "Al 2p binding energy from the Fermi level, eV": {"r²SCAN": 74.37, "LAK": 74.46, "PBEsol": 74.34}}, {"atom": "N103", "which": "bonded to the added Al", "place": "1.5 Å into the electrode from the electrode's outer plane at interface 1", "bonds_angstrom": {"Al328": 1.829, "Ta97": 2.135, "Ta93": 2.139, "Ta104": 2.155, "Ta81": 2.156}, "bader_charge": -1.82, "N 1s shift, eV": {"r²SCAN": -1.01, "LAK": -1.01, "PBEsol": -0.98}, "parts_of_PBEsol's_shift_eV": {"initial_state": -1.16, "final_state": 0.18}, "N 1s binding energy from the Fermi level, eV": {"r²SCAN": 397.14, "LAK": 397.09, "PBEsol": 397.44}, "change_eV": {"r²SCAN": -1.11, "LAK": -1.12, "PBEsol": -1.06}, "parts_of_PBEsol's_change_eV": {"initial_state": -1.22, "final_state": 0.16}}, {"atom": "O235", "which": "bonded to the added Al", "place": "2.0 Å into the amorphous Al₂O₃ from the electrode's outer plane at interface 1", "bonds_angstrom": {"Al328": 1.762, "Al253": 1.785, "Al310": 1.798}, "bond_angles_degrees": [115, 117, 125], "bader_charge": -1.75, "O 1s shift, eV": {"r²SCAN": 0.42, "LAK": 0.47, "PBEsol": 0.33}, "parts_of_PBEsol's_shift_eV": {"initial_state": 0.54, "final_state": -0.21}, "O 1s binding energy from the Fermi level, eV": {"r²SCAN": 532.46, "LAK": 532.58, "PBEsol": 532.44}, "its_gain_of_electrons_with_the_hole_in_r²SCAN": 0.0, "change_eV": {"r²SCAN": 0.71, "LAK": 0.75, "PBEsol": 0.62}, "parts_of_PBEsol's_change_eV": {"initial_state": 0.21, "final_state": 0.41}}], "near_atoms_angstrom": {"Al328": [0.0, 0.0, 0.0], "O235": [-0.22, 0.34, 1.72], "N103": [-0.43, 0.16, -1.77], "N127": [1.76, 0.62, -0.4], "N115": [0.06, -1.97, -0.34], "N111": [-0.86, 2.37, -0.36], "N105": [-2.68, -0.25, -0.4], "Ta119": [2.3, -1.71, -0.16], "Al253": [-1.07, -0.9, 2.68], "Ta104": [1.52, 0.53, -2.61], "Ta97": [-0.06, -1.79, -2.55], "Ta129": [1.21, 2.86, -0.3], "O192": [2.15, -1.57, 1.65], "Al310": [0.72, 1.54, 2.67], "Ta109": [-2.21, -2.28, -0.15], "O293": [-1.98, -2.01, 1.7], "Ta93": [-0.78, 2.12, -2.56]}, "PBEsol's initial-state changes of the near atoms' lines, with no hole, eV": {"O235 1s": 0.21, "N103 1s": -1.22, "N127 1s": -0.8, "N115 1s": -0.44, "N111 1s": -0.14, "N105 1s": -0.34, "Ta119 4f": 0.08, "Al253 2p": 0.12, "Ta104 4f": 0.04, "Ta97 4f": -0.28, "Ta129 4f": 0.26, "O192 1s": -0.16, "Al310 2p": 0.1, "Ta109 4f": 0.19, "O293 1s": 0.08, "Ta93 4f": -0.19}}], "agreement_of_the_functionals_on_the_changes": {"margin": 0.1, "all methods": {"on_each_atom's_sign": {"agree": 2, "disagree": 0}, "on_each_pair's_order": {"agree": 1, "disagree": 0}}, "LAK against r²SCAN": {"on_each_atom's_sign": {"agree": 2, "disagree": 0}, "on_each_pair's_order": {"agree": 1, "disagree": 0}, "mean_difference": 0.015, "mean_absolute_difference_as_percent_of_the_mean_size": 2.7, "mean_absolute_difference_in_changes_between_atoms_as_percent_of_their_mean_size": 2.7}, "PBEsol against r²SCAN": {"on_each_atom's_sign": {"agree": 2, "disagree": 0}, "on_each_pair's_order": {"agree": 1, "disagree": 0}, "mean_difference": -0.02, "mean_absolute_difference_as_percent_of_the_mean_size": 7.7, "mean_absolute_difference_in_changes_between_atoms_as_percent_of_their_mean_size": 7.7}}, "median minutes for one hole on 32 CPUs, with each functional starting from the last one's orbitals": {"PBEsol": 8.1, "r²SCAN": 4.9, "LAK": 4.9}, "run_times": ["single points of the ground state in VASP, in PBEsol, then r²SCAN, then LAK, 2 runs (327 atoms): 925 to 1,024 s each on 32 vCPUs (AMD EPYC, Intel Xeon).", "single points with a core hole in VASP, in PBEsol, then r²SCAN, then LAK, 12 runs (327 atoms): 841 to 1,749 s each on 32 vCPUs (AMD EPYC, Intel Xeon)."]}